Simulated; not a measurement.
{"formula": "MnPt4", "space_group": "I4/m", "property": "magnetocrystalline anisotropy and orbital moments", "method": {"name": "r²SCAN with spin–orbit coupling, in the projected form, by second variation, summed by tetrahedra", "program": "dft", "known_error": "On 20 ferromagnetic metals in our tests, given their measured structures and orders, it had the measured easy direction for 16 and the anisotropy constant within a factor of two for 10, but another order can reverse its sign. r²SCAN has no unique form for spins that can tilt. On 60 random magnets with small cells, in the DFT code but with smearing, older PAW data and coarser k-meshes, the spin–orbit part in its multicollinear form, which we trust less, differed from the projected form's by a median of 21%, and had the other sign for 6. In the projected form, second variation came within 10% of self-consistent runs for 56 of the 58 of those that had both."}, "notes": ["With so heavy an element, second variation can be a third off a self-consistent result.", "The anisotropy is for 0 K, and includes the dipolar energy. We haven't tested the orbital moments against measurements.", "The remaining notes are on the crystal's structure and ground state.", "r²SCAN can give a metal moments that are too large, or that the real one lacks, and can choose the wrong order."], "structure": {"cell": {"a": 6.203, "c": 3.928}, "sites": [["Mn", "2a", 0, 0, 0], ["Pt", "8h", 0.1995, 0.3953, 0]], "relaxed_in": "r²SCAN", "starting_structure": "a calculated one from the Alexandria database"}, "values": {"anisotropy_constant_MJ_per_m3": 3.89, "anisotropy_energy_meV_per_magnetic_atom": 1.8, "easy_axis": "[0.77 1 0]", "hard_axis": "[1 −0.77 0]", "direction_is_clear_of_the_k_point_error": true, "orbital_moments_μB": {"spins along [0.77 1 0]": {"Mn": 0.034, "Pt": 0.009}, "spins along c": {"Mn": 0.037, "Pt": 0.009}}}, "ground_state": {"method": "r²SCAN", "program": "dft", "energy_above_hull_meV_per_atom": 68, "magnetic_order": "antiferromagnetic"}, "notes_on_the_results": {"notes": ["In the calculated order, spins are parallel out to 3.93 Å, and opposed in half of the Mn–Mn pairs at 4.81 Å and in all at 6.20 Å. The real crystal's pattern can be another.", "Spin–orbit coupling is added to the collinear state by second variation. In r²SCAN the spin moments within atomic spheres are Mn ±4.07; Pt ±0.12 and ±0.04 μB.", "The easiest direction is [0.77 1 0]. Spins along c cost 1.84 meV per magnetic atom more, and along [1 −0.77 0], the hardest, 4.49. The barrier between the first two is K = 3.89 MJ/m³, to within about 0.13 from the k-points and how they are summed. The order has less symmetry than the crystal, and this is for the domain whose spins are reversed by the shortest step along [111] and kept by that along [1 −1 1].", "In meV per magnetic atom, the energy along c less that along [0.77 1 0] is made of +1.81 from spin–orbit coupling in second variation with smearing, +0.12 from removing the smearing and −0.10 from the dipolar fields between the atoms (without a sample's shape). Half the change in each element's spin–orbit energy is Mn −0.08, Pt +1.73. That splits what two elements cause together equally between them, and would add up to the first part if second order were exact.", "Orbital moments are means over a site's atoms, projected on orthogonalised (Löwdin) atomic orbitals, in second variation, and positive where parallel to the atom's spin.", "The dipolar part is summed over the spin density of the run without spin–orbit coupling. It leaves out each atom's field on itself, taking an atom to be all the points that lie nearest to it.", "In its projected form, r²SCAN sees the spin density only along the direction that is being tested, so a tilt of the spins away from that direction has no exchange field.", "The finest k-mesh has 2,400 points. The directions' energies are summed on it by tetrahedra, which have no smearing but converge more slowly with the k-mesh. The density, the spin and orbital moments and the elements' shares have a Gaussian smearing of 0.1 eV. The PAW data and the cutoff, of 627 eV, are the defaults of the DFT code."]}, "run_times": {"this_property": ["r²SCAN single point (10 atoms, 300 k-points, spin-polarised): 42 s on 8 vCPUs (Intel Xeon).", "NumPy and SciPy, dipolar sum over the spin density: 6 s on 8 vCPUs (Intel Xeon).", "r²SCAN single point with force-theorem magnetic anisotropy, continued from the converged state, 2 runs (10 atoms, 300 k-points, spin-polarised): 2.8 min and 12 min (2,400-point k-mesh for the non-self-consistent bands) on 8 vCPUs (Intel Xeon).", "Together these used 2.0 vCPU-hours."]}}